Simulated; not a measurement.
{"subject": "A step of wet etching: the Hf–O bond of Hf(OH)₃–OZr(OH)₃, attacked in water by H₂O₂, keeping its O–O bond, with 3 further water molecules", "context": "The cluster is a free molecule that stands for one site of doped or mixed HfO₂, with no lattice to hold it. A metal starts with at most four neighbours here, fewer than it has in many solids, and so may react far more easily than its film. Its levels include its uptake of water, which is taken to be fast, so they aren't like for like with a nonmetal's. It can take up only the case's own few waters, which it shares with any second metal, so it may still have too few. The etchant is met in peroxide baths. Clusters and etchants are crossed systematically, so this needn't be a workable etch, and one step's rate isn't a film's etch rate.", "cluster_smiles": "[OH][Zr]([OH])([OH])[O:2][Hf:1]([OH])([OH])[OH]", "etchant_smiles": "[OH:3]O", "numbered_atoms": "1 is the centre, 2 leaves it, and 3 or an atom like it attacks. Protons on N, O, S and halogens are free to move, so the names are of the starting forms.", "total_charge": 0, "method": {"search": "A learned potential (OrbMol-v2), with a correction for the solvent that we fitted to DFT, searched at random for the complexes, intermediates and saddles, with protons passing directly or by way of the other molecules. It kept only paths on which the named etchant breaks the named bond, though a water may bind the centre too, and which leave the cluster's other bonds whole. So an attack by another of the molecules, on another bond or on a capping group may be faster. It also left out structures with a further bridge to a metal, which can be much lower. Most of that search ran on a quicker network that we taught to copy the potential, which then refined the lowest. A second search tried more of the waters on each metal, and other ways of sharing them and their protons, at the minima and saddles of the likelier paths, and a third did so again at those that then seemed to decide the barrier. DFT converged those that seemed clearly lower, and ωB97M-V chose among them. B3LYP-D4 binds each of a metal's ligands about 10 kJ/mol more weakly than ωB97M-V. That, and its liking for H₃O⁺, were then allowed for in choosing those forms, the paths and the side wells. All structures are closed shells, so no path by way of radicals, or of the solid's own electrons and holes, was searched.", "structures_and_vibrations": "B3LYP-D4 in PySCF, in a C-PCM continuum of water with SMD's radii (but at least 2 Å for metals), then converged the lowest candidates, followed each saddle downhill to both its ends by relaxations in short steps, and gave the vibrations, by differences of its forces. Its basis is def2-SVP on H to F, and def2-TZVP on heavier atoms without the main groups' f functions, with diffuse functions on N, chalcogens and halogens. Every structure, vibration and energy here is from DFT or beyond. ", "energies": "Final energies are single points by PySCF, in the def2-TZVPD basis with density fitting, in SMD's continuum of water at 25 °C, with SMD18's radii for Br and I and at least 2 Å for each metal. Elements past Kr have def2's scalar-relativistic core potentials, and there is no other relativity, no spin–orbit coupling and no counterpoise correction. The second continuum is C-PCM, with 1.2 times the van der Waals radii (1.32 Å for H, and at least 2.4 Å for metals) and no surface tensions. The values in a vacuum are on the same structures. There most ions with two or more negative charges don't bind their last electrons, which only the basis holds in. CCSD(T) is a composite estimate of its basis limit in a vacuum, with ωB97M-V's solvation energy added: Hartree–Fock in quadruple zeta, MP2's correlation extrapolated from triple and quadruple zeta (both by PySCF), and Psi4's DLPNO-CCSD(T) less its local MP2 in triple zeta, with its normal cut-offs, but for a tight one on pairs and looser ones on triples. The bases are jun-cc-pV(n+d)Z for H, B to F and Al to Cl, cc-pwCVnZ for the d block, and aug-cc-pwCVnZ less its highest diffuse shell for the heavier p block, with core potentials from Cu on. The d block's outer cores and the heavier p block's d shells are correlated, and other cores are frozen. On 14 small reactions of ours, the local approximation was 0.014 eV (0.6% of their mean size) from canonical CCSD(T) on average, and at most 0.04 eV (3%), and bound every complex a little too weakly.", "charges_and_bond_orders": "Charges, Wiberg's bond orders (both in intrinsic atomic orbitals) and frontier levels are ωB97M-V's in SMD. Atoms are numbered by their lines in that point's own structure, and angles are in degrees.", "free_energies": "A free energy adds to each method's energy the zero-point and thermal terms of a rigid rotor and harmonic oscillator, with Grimme's free-rotor entropy for soft modes, at 1 mol/L. Each state is the lowest arrangement that was found for it, with no symmetry number or entropy of conformers, so values are for one bond. Changes of conformer and of hydrogen bonds, the moves of protons away from an intermediate's centre or within the reactants' and products' complexes, and a metal's uptake of water are all taken to be fast.", "barriers_and_rates": "The barrier is the largest rise in free energy along the path, from the separate reactants, their complex, or any intermediate that is reached before that rise's top. B3LYP-D4, with estimated thermal terms, judges which minima off the path are so reached. But where such a minimum seemed deep enough to raise the barrier, and its way in lay within about 30 kJ/mol of that top, ωB97M-V at 25 °C settles it for all methods. Every method's barrier is along the path that is lowest by ωB97M-V, which needn't be its own lowest. Rates are Eyring's, with no tunnelling or recrossing. The continuum is that of pure water at 25 °C at every temperature, which is a rough stand-in for a hot or concentrated bath, and its own entropy is counted in the energy. Bringing molecules together costs a gas's entropy here, so a barrier from the separate reactants probably grows too fast with temperature, by roughly 15 kJ/mol in 100 K, and these rates give no reliable activation energy."}, "known_errors": "These calculations missed their check against measurements, in every method. On 31 measured rates of molecules in water, ωB97M-V's barriers are 13 kJ/mol (17%) off on average, which is over a hundredfold in rate. It orders 49 of 53 clearly different pairs of molecules' rates rightly, but its differences are about as far off as the measured ones are large. Against 19 etch rates of Si, Ge and their compounds, each taken as one site's barrier, it's 27 kJ/mol (30%) off, and orders only 16 of 21 clear pairs rightly, so it doesn't predict selectivities. Its 22 activation energies are 30 kJ/mol (51%) too low on average. No molecule tested an oxidation, fluoride's attack on Si, or any bond of Si or Ge but Si–O, and nothing tested HfO₂, ZrO₂, a low-k film or any III–V compound but AlN. For metals, ωB97M-V's barriers are 15 kJ/mol (29%) too low on average for eight exchanges on dissolved Al and Ga. Against nine etch rates of metals' oxides they are 44 (54%) too low, and order only 8 of 14 clear pairs rightly. In our own tests, three new searches in place of the one, with an earlier and less thorough way of following them up, moved 102 barriers by 4 kJ/mol (6%) on average, 13 of them by over 10, and by at most 26. Converging and vibrating the structures again in a triple-zeta basis on every atom moved 21 smaller cases' barriers by 1.2 kJ/mol (1.4%) on average, and by at most 4. The forces leave out the grid's response. Adding it, on a finer grid, moved 34 structures' free energies by 0.3 kJ/mol on average (0.4% of a typical barrier), and by at most 3.", "separate_reactants": {"about": "The zero of every level is the cluster alone at 1 mol/L, and the etchant together with its waters at 1 mol/L, each in the continuum. Its metal has taken up no more water there, so the other levels include any that it then binds.", "cluster": {"centre": "Hf6", "centre's_charge": 1.86, "centre's_neighbours": [{"atoms": "Hf6–O5", "group": "O(Zr), which leaves", "length_ang": 1.969, "bond_order": 0.92, "charge": -0.85, "hydrogen_bonds_accepted": 0}, {"atoms": "Hf6–O7", "group": "OH", "length_ang": 2.009, "bond_order": 0.8, "charge": -0.86, "hydrogen_bonds_accepted": 1, "angle_from_the_leaving_atom": 103}, {"atoms": "Hf6–O8", "group": "OH", "length_ang": 1.989, "bond_order": 0.87, "charge": -0.87, "hydrogen_bonds_accepted": 0, "angle_from_the_leaving_atom": 113}, {"atoms": "Hf6–O9", "group": "OH", "length_ang": 1.992, "bond_order": 0.86, "charge": -0.88, "hydrogen_bonds_accepted": 0, "angle_from_the_leaving_atom": 109}], "highest_filled_eV": -10.867, "lowest_empty_eV": 0.49}, "etchant_with_its_waters": {"molecules": "H₂O₂ + 3 H₂O", "highest_filled_eV": -10.452}}, "mechanism": "binding first: the metal takes a new group, beside its waters or in place of one, and the bond breaks afterwards", "lowest_path_found": [{"point": "the reactants' complex", "molecules": "HfZrH₁₂O₁₀ + H₂O₂", "free_energy_at_25_C_kJ_per_mol": {"ωB97M-V": -75.6, "PBE0-D3(BJ)": -55.9, "r²SCAN-D4": -73.4, "LC-ωPBE-D3(BJ)": -73.4, "ωB97M-V in C-PCM": -110.5}, "energy_without_thermal_terms_by_ωB97M-V_kJ_per_mol": -150.6, "centre": "Hf6", "centre's_charge": 1.74, "centre's_neighbours": [{"atoms": "Hf6–O5", "group": "OH(Zr), which leaves", "length_ang": 2.167, "bond_order": 0.49, "charge": -0.83, "hydrogen_bonds_accepted": 0}, {"atoms": "Hf6–O1", "group": "OH₂", "length_ang": 2.256, "bond_order": 0.36, "charge": -0.72, "hydrogen_bonds_accepted": 0, "angle_from_the_leaving_atom": 80}, {"atoms": "Hf6–O7", "group": "OH", "length_ang": 2.01, "bond_order": 0.84, "charge": -0.87, "hydrogen_bonds_accepted": 0, "angle_from_the_leaving_atom": 96}, {"atoms": "Hf6–O9", "group": "OH", "length_ang": 2.001, "bond_order": 0.88, "charge": -0.85, "hydrogen_bonds_accepted": 0, "angle_from_the_leaving_atom": 161}, {"atoms": "Hf6–O13", "group": "OH", "length_ang": 2.058, "bond_order": 0.7, "charge": -0.85, "hydrogen_bonds_accepted": 1, "angle_from_the_leaving_atom": 91}, {"atoms": "Hf6–O14", "group": "OH₂", "length_ang": 2.308, "bond_order": 0.32, "charge": -0.72, "hydrogen_bonds_accepted": 0, "angle_from_the_leaving_atom": 80}]}, {"point": "saddle 1", "what": "Between the two ends of its descents, Hf6–O11 forms.", "unstable_mode_per_cm": "87i", "that_mode_mostly_changes": ["Hf6–O11"], "free_energy_at_25_C_kJ_per_mol": {"ωB97M-V": -61.3, "PBE0-D3(BJ)": -35.9, "r²SCAN-D4": -60.2, "LC-ωPBE-D3(BJ)": -54.8, "ωB97M-V in C-PCM": -97.2}, "energy_without_thermal_terms_by_ωB97M-V_kJ_per_mol": -139.3, "centre": "Hf6", "centre's_charge": 1.78, "centre's_neighbours": [{"atoms": "Hf6–O5", "group": "OH(Zr), which leaves", "length_ang": 2.14, "bond_order": 0.52, "charge": -0.82, "hydrogen_bonds_accepted": 0}, {"atoms": "Hf6–O7", "group": "OH", "length_ang": 2.03, "bond_order": 0.8, "charge": -0.89, "hydrogen_bonds_accepted": 0, "angle_from_the_leaving_atom": 90}, {"atoms": "Hf6–O9", "group": "OH", "length_ang": 2.0, "bond_order": 0.88, "charge": -0.86, "hydrogen_bonds_accepted": 0, "angle_from_the_leaving_atom": 119}, {"atoms": "Hf6–O11", "group": "OH(O)", "length_ang": 3.007, "bond_order": 0.09, "charge": -0.43, "hydrogen_bonds_accepted": 0, "angle_from_the_leaving_atom": 70}, {"atoms": "Hf6–O12", "group": "OH", "length_ang": 2.145, "bond_order": 0.53, "charge": -0.86, "hydrogen_bonds_accepted": 2, "angle_from_the_leaving_atom": 79}, {"atoms": "Hf6–O14", "group": "OH", "length_ang": 2.049, "bond_order": 0.71, "charge": -0.86, "hydrogen_bonds_accepted": 1, "angle_from_the_leaving_atom": 130}]}, {"point": "intermediate 1", "what": "an intermediate with the bond whole, and a new group other than water on the metal", "molecules": "HfZrH₁₄O₁₂", "free_energy_at_25_C_kJ_per_mol": {"ωB97M-V": -89.9, "PBE0-D3(BJ)": -62.9, "r²SCAN-D4": -88.2, "LC-ωPBE-D3(BJ)": -86.1, "ωB97M-V in C-PCM": -137.7}, "energy_without_thermal_terms_by_ωB97M-V_kJ_per_mol": -152.9, "centre": "Hf6", "centre's_charge": 1.73, "centre's_neighbours": [{"atoms": "Hf6–O5", "group": "OH(Zr), which leaves", "length_ang": 2.166, "bond_order": 0.48, "charge": -0.83, "hydrogen_bonds_accepted": 0}, {"atoms": "Hf6–O7", "group": "OH", "length_ang": 2.004, "bond_order": 0.87, "charge": -0.86, "hydrogen_bonds_accepted": 0, "angle_from_the_leaving_atom": 163}, {"atoms": "Hf6–O8", "group": "OH", "length_ang": 2.051, "bond_order": 0.71, "charge": -0.86, "hydrogen_bonds_accepted": 1, "angle_from_the_leaving_atom": 97}, {"atoms": "Hf6–O9", "group": "OH₂", "length_ang": 2.238, "bond_order": 0.39, "charge": -0.71, "hydrogen_bonds_accepted": 0, "angle_from_the_leaving_atom": 79}, {"atoms": "Hf6–O10", "group": "OH(O)", "length_ang": 2.348, "bond_order": 0.3, "charge": -0.42, "hydrogen_bonds_accepted": 0, "angle_from_the_leaving_atom": 82}, {"atoms": "Hf6–O12", "group": "OH", "length_ang": 2.007, "bond_order": 0.85, "charge": -0.86, "hydrogen_bonds_accepted": 0, "angle_from_the_leaving_atom": 90}]}, {"point": "saddle 2", "what": "Between the two ends of its descents, H22 moves from O11 to O1.", "unstable_mode_per_cm": "460i", "that_mode_mostly_changes": ["O11–H22", "O1–H22"], "free_energy_at_25_C_kJ_per_mol": {"ωB97M-V": -65.3, "PBE0-D3(BJ)": -48.2, "r²SCAN-D4": -68.9, "LC-ωPBE-D3(BJ)": -64.3, "ωB97M-V in C-PCM": -97.5}, "energy_without_thermal_terms_by_ωB97M-V_kJ_per_mol": -128.9, "centre": "Hf6", "centre's_charge": 1.73, "centre's_neighbours": [{"atoms": "Hf6–O5", "group": "OH(Zr), which leaves", "length_ang": 2.18, "bond_order": 0.46, "charge": -0.82, "hydrogen_bonds_accepted": 0}, {"atoms": "Hf6–O7", "group": "OH", "length_ang": 2.012, "bond_order": 0.84, "charge": -0.87, "hydrogen_bonds_accepted": 0, "angle_from_the_leaving_atom": 164}, {"atoms": "Hf6–O9", "group": "OH₂", "length_ang": 2.252, "bond_order": 0.38, "charge": -0.72, "hydrogen_bonds_accepted": 0, "angle_from_the_leaving_atom": 80}, {"atoms": "Hf6–O11", "group": "O(O)", "length_ang": 2.313, "bond_order": 0.32, "charge": -0.45, "hydrogen_bonds_accepted": 2, "angle_from_the_leaving_atom": 82}, {"atoms": "Hf6–O13", "group": "OH", "length_ang": 2.052, "bond_order": 0.71, "charge": -0.87, "hydrogen_bonds_accepted": 1, "angle_from_the_leaving_atom": 92}, {"atoms": "Hf6–O14", "group": "OH", "length_ang": 2.006, "bond_order": 0.86, "charge": -0.86, "hydrogen_bonds_accepted": 0, "angle_from_the_leaving_atom": 93}], "other_changing_bonds": [{"atoms": "O1–H22", "length_ang": 1.178, "bond_order": 0.45}, {"atoms": "O11–H22", "length_ang": 1.231, "bond_order": 0.39}]}, {"point": "intermediate 2", "what": "an intermediate with the bond whole, and a new group other than water on the metal", "molecules": "HfZrH₁₄O₁₂", "free_energy_at_25_C_kJ_per_mol": {"ωB97M-V": -113.1, "PBE0-D3(BJ)": -81.4, "r²SCAN-D4": -113.6, "LC-ωPBE-D3(BJ)": -105.1, "ωB97M-V in C-PCM": -159.3}, "energy_without_thermal_terms_by_ωB97M-V_kJ_per_mol": -176.7, "centre": "Hf6", "centre's_charge": 1.69, "centre's_neighbours": [{"atoms": "Hf6–O5", "group": "OH(Zr), which leaves", "length_ang": 2.168, "bond_order": 0.47, "charge": -0.83, "hydrogen_bonds_accepted": 0}, {"atoms": "Hf6–O7", "group": "OH", "length_ang": 2.028, "bond_order": 0.8, "charge": -0.89, "hydrogen_bonds_accepted": 0, "angle_from_the_leaving_atom": 162}, {"atoms": "Hf6–O9", "group": "OH₂", "length_ang": 2.324, "bond_order": 0.31, "charge": -0.69, "hydrogen_bonds_accepted": 0, "angle_from_the_leaving_atom": 82}, {"atoms": "Hf6–O10", "group": "O(O)", "length_ang": 2.08, "bond_order": 0.61, "charge": -0.54, "hydrogen_bonds_accepted": 0, "angle_from_the_leaving_atom": 93}, {"atoms": "Hf6–O11", "group": "OH(O)", "length_ang": 2.209, "bond_order": 0.37, "charge": -0.43, "hydrogen_bonds_accepted": 0, "angle_from_the_leaving_atom": 86}, {"atoms": "Hf6–O13", "group": "OH", "length_ang": 2.043, "bond_order": 0.77, "charge": -0.9, "hydrogen_bonds_accepted": 0, "angle_from_the_leaving_atom": 97}, {"atoms": "Hf6–O14", "group": "OH₂", "length_ang": 2.299, "bond_order": 0.33, "charge": -0.73, "hydrogen_bonds_accepted": 0, "angle_from_the_leaving_atom": 79}]}, {"point": "saddle 3", "what": "Between the two ends of its descents, Hf6–O11 goes from 2.21 to 2.11 Å and H22 moves from O11 to O1.", "unstable_mode_per_cm": "463i", "that_mode_mostly_changes": ["O1–H22", "O11–H22"], "free_energy_at_25_C_kJ_per_mol": {"ωB97M-V": -115.5, "PBE0-D3(BJ)": -85.9, "r²SCAN-D4": -119.2, "LC-ωPBE-D3(BJ)": -109.1, "ωB97M-V in C-PCM": -159.8}, "energy_without_thermal_terms_by_ωB97M-V_kJ_per_mol": -174.7, "note": "By ωB97M-V, with the thermal terms, it lies under a neighbouring minimum, and so is no barrier from that side.", "centre": "Hf6", "centre's_charge": 1.68, "centre's_neighbours": [{"atoms": "Hf6–O5", "group": "OH(Zr), which leaves", "length_ang": 2.173, "bond_order": 0.47, "charge": -0.83, "hydrogen_bonds_accepted": 0}, {"atoms": "Hf6–O7", "group": "OH", "length_ang": 2.031, "bond_order": 0.79, "charge": -0.89, "hydrogen_bonds_accepted": 0, "angle_from_the_leaving_atom": 162}, {"atoms": "Hf6–O9", "group": "OH₂", "length_ang": 2.304, "bond_order": 0.33, "charge": -0.72, "hydrogen_bonds_accepted": 0, "angle_from_the_leaving_atom": 79}, {"atoms": "Hf6–O10", "group": "O(O)", "length_ang": 2.074, "bond_order": 0.62, "charge": -0.55, "hydrogen_bonds_accepted": 0, "angle_from_the_leaving_atom": 94}, {"atoms": "Hf6–O11", "group": "OH(O)", "length_ang": 2.171, "bond_order": 0.42, "charge": -0.46, "hydrogen_bonds_accepted": 0, "angle_from_the_leaving_atom": 87}, {"atoms": "Hf6–O13", "group": "OH", "length_ang": 2.049, "bond_order": 0.76, "charge": -0.91, "hydrogen_bonds_accepted": 0, "angle_from_the_leaving_atom": 96}, {"atoms": "Hf6–O14", "group": "OH₂", "length_ang": 2.338, "bond_order": 0.3, "charge": -0.69, "hydrogen_bonds_accepted": 0, "angle_from_the_leaving_atom": 82}], "other_changing_bonds": [{"atoms": "O1–H22", "length_ang": 1.24, "bond_order": 0.39}, {"atoms": "O11–H22", "length_ang": 1.171, "bond_order": 0.45}], "other_imaginary_modes_counted_as_real_per_cm": ["55i"]}, {"point": "intermediate 3", "what": "an intermediate with the bond whole, and a new group other than water on the metal", "molecules": "HfZrH₁₄O₁₂", "free_energy_at_25_C_kJ_per_mol": {"ωB97M-V": -111.2, "PBE0-D3(BJ)": -80.4, "r²SCAN-D4": -112.4, "LC-ωPBE-D3(BJ)": -103.2, "ωB97M-V in C-PCM": -149.0}, "energy_without_thermal_terms_by_ωB97M-V_kJ_per_mol": -177.7, "centre": "Hf6", "centre's_charge": 1.66, "centre's_neighbours": [{"atoms": "Hf6–O5", "group": "OH(Zr), which leaves", "length_ang": 2.192, "bond_order": 0.44, "charge": -0.82, "hydrogen_bonds_accepted": 0}, {"atoms": "Hf6–O7", "group": "OH", "length_ang": 2.041, "bond_order": 0.77, "charge": -0.9, "hydrogen_bonds_accepted": 0, "angle_from_the_leaving_atom": 163}, {"atoms": "Hf6–O9", "group": "OH₂", "length_ang": 2.365, "bond_order": 0.28, "charge": -0.7, "hydrogen_bonds_accepted": 0, "angle_from_the_leaving_atom": 81}, {"atoms": "Hf6–O10", "group": "O(O)", "length_ang": 2.065, "bond_order": 0.64, "charge": -0.57, "hydrogen_bonds_accepted": 0, "angle_from_the_leaving_atom": 95}, {"atoms": "Hf6–O11", "group": "O(O)", "length_ang": 2.109, "bond_order": 0.52, "charge": -0.53, "hydrogen_bonds_accepted": 1, "angle_from_the_leaving_atom": 88}, {"atoms": "Hf6–O13", "group": "OH", "length_ang": 2.06, "bond_order": 0.74, "charge": -0.92, "hydrogen_bonds_accepted": 0, "angle_from_the_leaving_atom": 93}, {"atoms": "Hf6–O14", "group": "OH₂", "length_ang": 2.314, "bond_order": 0.32, "charge": -0.73, "hydrogen_bonds_accepted": 0, "angle_from_the_leaving_atom": 80}]}, {"point": "saddle 4", "what": "Between the two ends of its descents, Hf6–O5 breaks and H18 moves from O13 to O14.", "unstable_mode_per_cm": "93i", "that_mode_mostly_changes": ["O5–Hf6"], "free_energy_at_25_C_kJ_per_mol": {"ωB97M-V": -56.1, "PBE0-D3(BJ)": -34.8, "r²SCAN-D4": -64.8, "LC-ωPBE-D3(BJ)": -49.3, "ωB97M-V in C-PCM": -93.5}, "energy_without_thermal_terms_by_ωB97M-V_kJ_per_mol": -125.8, "centre": "Hf6", "centre's_charge": 1.7, "centre's_neighbours": [{"atoms": "Hf6–O5", "group": "OH(Zr), which leaves", "length_ang": 2.92, "bond_order": 0.09, "charge": -0.82, "hydrogen_bonds_accepted": 1}, {"atoms": "Hf6–O7", "group": "OH", "length_ang": 2.073, "bond_order": 0.67, "charge": -0.92, "hydrogen_bonds_accepted": 1, "angle_from_the_leaving_atom": 64}, {"atoms": "Hf6–O8", "group": "OH", "length_ang": 2.094, "bond_order": 0.62, "charge": -0.85, "hydrogen_bonds_accepted": 1, "angle_from_the_leaving_atom": 85}, {"atoms": "Hf6–O9", "group": "OH₂", "length_ang": 2.332, "bond_order": 0.3, "charge": -0.71, "hydrogen_bonds_accepted": 0, "angle_from_the_leaving_atom": 60}, {"atoms": "Hf6–O10", "group": "O(O)", "length_ang": 2.048, "bond_order": 0.67, "charge": -0.58, "hydrogen_bonds_accepted": 0, "angle_from_the_leaving_atom": 143}, {"atoms": "Hf6–O11", "group": "O(O)", "length_ang": 2.035, "bond_order": 0.71, "charge": -0.56, "hydrogen_bonds_accepted": 0, "angle_from_the_leaving_atom": 170}, {"atoms": "Hf6–O13", "group": "OH", "length_ang": 2.103, "bond_order": 0.6, "charge": -0.86, "hydrogen_bonds_accepted": 1, "angle_from_the_leaving_atom": 79}], "other_changing_bonds": [{"atoms": "O13–H18", "length_ang": 1.475, "bond_order": 0.21}, {"atoms": "O14–H18", "length_ang": 1.043, "bond_order": 0.61}], "other_imaginary_modes_counted_as_real_per_cm": ["34i"]}, {"point": "the products' complex", "molecules": "ZrH₉O₆⁺ + HfH₅O₆⁻", "free_energy_at_25_C_kJ_per_mol": {"ωB97M-V": -76.8, "PBE0-D3(BJ)": -56.3, "r²SCAN-D4": -84.2, "LC-ωPBE-D3(BJ)": -71.3, "ωB97M-V in C-PCM": -114.8}, "energy_without_thermal_terms_by_ωB97M-V_kJ_per_mol": -138.0, "centre": "Hf6", "centre's_charge": 1.73, "centre's_neighbours": [{"atoms": "Hf6–O5", "group": "OH₂(Zr), which leaves", "length_ang": 4.321, "bond_order": 0, "charge": -0.73, "hydrogen_bonds_accepted": 0}, {"atoms": "Hf6–O7", "group": "OH", "length_ang": 2.028, "bond_order": 0.8, "charge": -0.89, "hydrogen_bonds_accepted": 0}, {"atoms": "Hf6–O8", "group": "OH", "length_ang": 2.018, "bond_order": 0.8, "charge": -0.9, "hydrogen_bonds_accepted": 0}, {"atoms": "Hf6–O9", "group": "OH₂", "length_ang": 2.367, "bond_order": 0.28, "charge": -0.7, "hydrogen_bonds_accepted": 0}, {"atoms": "Hf6–O10", "group": "O(O)", "length_ang": 2.126, "bond_order": 0.48, "charge": -0.54, "hydrogen_bonds_accepted": 1}, {"atoms": "Hf6–O11", "group": "O(O)", "length_ang": 2.09, "bond_order": 0.55, "charge": -0.53, "hydrogen_bonds_accepted": 1}, {"atoms": "Hf6–O12", "group": "OH", "length_ang": 2.053, "bond_order": 0.71, "charge": -0.83, "hydrogen_bonds_accepted": 1}], "imaginary_modes_counted_as_real_per_cm": ["20i"]}], "barrier": {"at_25_C_kJ_per_mol": {"ωB97M-V": 57.0, "PBE0-D3(BJ)": 46.6, "r²SCAN-D4": 48.8, "LC-ωPBE-D3(BJ)": 55.8, "ωB97M-V in C-PCM": 65.7}, "range_over_the_methods_kJ_per_mol": 19.1, "that_range_as_percent_of_ωB97M-V's_barrier": 34, "by_ωB97M-V_it_runs": "from intermediate 2 to saddle 4", "its_parts_by_ωB97M-V_kJ_per_mol": {"energy_in_a_vacuum": 87.4, "the_continuum": -36.5, "zero_point_energy": 3.1, "thermal_enthalpy": -4.3, "minus_T_times_entropy": 7.3}, "the_same_rise_by_the_structures'_B3LYP-D4_kJ_per_mol": 47.5}, "rates": [{"celsius": 25, "barrier_by_ωB97M-V_kJ_per_mol": 57.0, "log10_of_the_rate_per_second_with_1_mol_per_L_of_etchant": {"ωB97M-V": 2.8, "PBE0-D3(BJ)": 4.6, "r²SCAN-D4": 4.2, "LC-ωPBE-D3(BJ)": 3.0, "ωB97M-V in C-PCM": 1.3}}, {"celsius": 80, "barrier_by_ωB97M-V_kJ_per_mol": 58.6, "log10_of_the_rate_per_second_with_1_mol_per_L_of_etchant": {"ωB97M-V": 4.2, "PBE0-D3(BJ)": 5.7, "r²SCAN-D4": 5.4, "LC-ωPBE-D3(BJ)": 4.4, "ωB97M-V in C-PCM": 2.9}}], "another_path": {"mechanism": "binding first: the metal takes a new group, beside its waters or in place of one, and the bond breaks afterwards", "points": ["the reactants' complex", "saddle 1", "intermediate 1", "saddle 2", "intermediate 2", {"point": "saddle 5", "what": "Between the two ends of its descents, Hf6–O11 goes from 2.34 to 2.08 Å, Hf6–O5 breaks and H26 moves from O11 to O5.", "unstable_mode_per_cm": "86i", "that_mode_mostly_changes": ["O5–Hf6"], "free_energy_at_25_C_kJ_per_mol": {"ωB97M-V": -51.2, "PBE0-D3(BJ)": -29.4, "r²SCAN-D4": -58.9, "LC-ωPBE-D3(BJ)": -44.9, "ωB97M-V in C-PCM": -93.8}, "energy_without_thermal_terms_by_ωB97M-V_kJ_per_mol": -125.5, "centre": "Hf6", "centre's_charge": 1.76, "centre's_neighbours": [{"atoms": "Hf6–O5", "group": "OH(Zr), which leaves", "length_ang": 3.009, "bond_order": 0.09, "charge": -0.84, "hydrogen_bonds_accepted": 1}, {"atoms": "Hf6–O7", "group": "OH", "length_ang": 2.002, "bond_order": 0.86, "charge": -0.86, "hydrogen_bonds_accepted": 0, "angle_from_the_leaving_atom": 168}, {"atoms": "Hf6–O8", "group": "OH", "length_ang": 2.048, "bond_order": 0.71, "charge": -0.85, "hydrogen_bonds_accepted": 1, "angle_from_the_leaving_atom": 78}, {"atoms": "Hf6–O9", "group": "OH₂", "length_ang": 2.33, "bond_order": 0.31, "charge": -0.69, "hydrogen_bonds_accepted": 0, "angle_from_the_leaving_atom": 107}, {"atoms": "Hf6–O10", "group": "O(O)", "length_ang": 2.077, "bond_order": 0.61, "charge": -0.53, "hydrogen_bonds_accepted": 0, "angle_from_the_leaving_atom": 67}, {"atoms": "Hf6–O11", "group": "OH(O)", "length_ang": 2.246, "bond_order": 0.33, "charge": -0.42, "hydrogen_bonds_accepted": 0, "angle_from_the_leaving_atom": 54}, {"atoms": "Hf6–O13", "group": "OH", "length_ang": 2.068, "bond_order": 0.68, "charge": -0.84, "hydrogen_bonds_accepted": 1, "angle_from_the_leaving_atom": 80}], "other_changing_bonds": [{"atoms": "O5–H26", "length_ang": 1.491, "bond_order": 0.2}, {"atoms": "O11–H26", "length_ang": 1.043, "bond_order": 0.62}]}, "the products' complex"], "barrier_at_25_C_kJ_per_mol": {"ωB97M-V": 61.9, "PBE0-D3(BJ)": 52.0, "r²SCAN-D4": 54.7, "LC-ωPBE-D3(BJ)": 60.2, "ωB97M-V in C-PCM": 65.5}}, "net_reaction": {"about": "That bond's reaction with the neutral reagent, between separate molecules in the continuum with no explicit water, each at 1 mol/L but for water, which is pure. Against eight measured equilibria, ωB97M-V's net reactions are 28 kJ/mol (109%) too favourable for the four in which HF replaces a borate's OH, and 6 (47%) off on average for the rest.", "smiles": "OO + [OH][Zr]([OH])([OH])[O][Hf]([OH])([OH])[OH] >> O[O][Hf]([OH])([OH])[OH] + [OH][Zr]([OH])([OH])[OH]", "free_energy_at_25_C_kJ_per_mol": {"ωB97M-V": 1.4, "PBE0-D3(BJ)": 6.7, "r²SCAN-D4": -1.1, "LC-ωPBE-D3(BJ)": 5.6, "CCSD(T)": 5.3, "ωB97M-V in C-PCM": -4.4}, "energy_without_thermal_terms_by_ωB97M-V_kJ_per_mol": 18.9}, "other_saddles_or_held_points": {"about": "These are the structures' own B3LYP-D4 energies, with no thermal terms, above the reactants' complex. None is on the paths above.", "list": [{"between": ["the products' complex", "an intermediate with the bond whole, and a new group other than water on the metal"], "is_a_saddle": true, "energy_kJ_per_mol": 30.0, "changing_bonds_ang": ["O–Hf 2.75"]}, {"between": ["intermediate 2", "an intermediate with the bond whole, and a new group other than water on the metal"], "is_a_saddle": true, "energy_kJ_per_mol": 39.6, "changing_bonds_ang": ["O–H 1.27", "O–H 1.17"]}, {"between": ["intermediate 3", "an intermediate with the bond whole, and a new group other than water on the metal"], "is_a_saddle": true, "energy_kJ_per_mol": 41.2, "changing_bonds_ang": ["O–H 1.25", "O–H 1.41", "O–H 1.18", "O–H 1.07"]}, {"between": ["the products' complex", "an intermediate with the bond whole, and a new group other than water on the metal"], "is_a_saddle": true, "energy_kJ_per_mol": 51.5, "changing_bonds_ang": ["O–Hf 3.25"]}, {"between": ["intermediate 2", "an intermediate with the bond whole, and a new group other than water on the metal"], "is_a_saddle": true, "energy_kJ_per_mol": 55.5, "changing_bonds_ang": ["O–H 1.23", "O–H 1.20"]}]}, "starts_in_the_search": 7444, "series": ["Hf(OH)₃ bound to a metal through O, in which what changes is the group that leaves", "Hf(OH)₃–OZr(OH)₃ with each etchant"], "structures_ang": {"the separate cluster": ["O -1.975 -2.887 -0.229", "Zr -0.403 -1.790 -0.796", "O 0.072 -2.306 -2.667", "O 1.134 -1.965 0.451", "O -0.784 0.139 -0.648", "Hf 0.028 1.601 0.391", "O 1.458 0.674 1.455", "O -1.254 2.484 1.630", "O 0.825 2.914 -0.877", "H -2.356 -2.928 0.660", "H 0.867 -2.047 -3.155", "H 2.236 1.093 1.850", "H 1.419 -1.141 0.905", "H -2.195 2.296 1.750", "H 0.927 3.863 -0.720"], "the reactants' complex": ["O -2.346 0.332 1.177", "Zr -0.515 0.095 -2.095", "O 0.345 1.636 -3.040", "O -1.075 -0.997 -3.629", "O 0.071 0.988 -0.174", "Hf -0.231 0.554 1.928", "O -0.519 2.463 2.487", "O -2.416 0.417 -1.380", "O -0.864 -0.323 3.611", "O 2.944 0.877 -0.095", "O 3.180 -0.472 -0.552", "O 0.783 -1.383 -1.379", "O 1.801 0.514 2.253", "O -0.026 -1.596 1.114", "H 0.466 -2.233 1.653", "H 0.457 1.668 -4.001", "H -1.343 -1.705 -4.224", "H -0.283 3.248 1.975", "H -3.178 0.024 -1.830", "H -2.866 -0.407 1.528", "H 2.630 0.739 0.853", "H 2.283 -0.777 -0.876", "H -2.472 0.341 0.164", "H 0.889 -2.183 -1.915", "H -1.286 -1.165 3.823", "H 2.210 -0.225 2.725", "H 0.339 -1.646 0.179", "H 1.020 1.213 -0.281"], "saddle 1": ["O 2.172 0.937 -1.278", "Zr 0.497 0.047 -2.043", "O -0.148 1.436 -3.322", "O 1.226 -1.222 -3.371", "O -0.647 1.020 -0.423", "Hf -1.124 0.531 1.604", "O -0.805 2.463 2.140", "O -1.444 -1.166 -1.945", "O -3.039 0.591 2.179", "O 2.289 -0.308 1.742", "O 1.834 1.012 1.351", "O -1.502 -1.342 0.630", "O 0.953 -1.551 -0.391", "O 0.005 -0.405 3.035", "H 3.063 0.637 -1.509", "H -0.553 2.299 -3.163", "H 1.447 -2.147 -3.534", "H -0.024 3.006 1.969", "H -1.440 -2.028 -2.390", "H 1.529 -0.546 2.356", "H 1.575 -1.237 0.304", "H 1.994 1.007 0.357", "H -1.928 -2.052 1.130", "H -1.656 -1.336 -0.967", "H -3.400 1.360 2.642", "H 0.104 -1.724 0.099", "H -0.290 -1.261 3.379", "H -0.690 1.977 -0.580"], "intermediate 1": ["O -2.873 0.213 1.300", "Zr -1.430 1.357 -0.175", "O -2.946 0.925 -1.428", "O -2.067 3.157 0.458", "O -0.508 -0.619 -0.564", "Hf 1.442 -1.558 -0.623", "O 3.418 -1.869 -0.752", "O 1.095 -2.914 0.876", "O 1.895 0.415 -1.579", "O 1.768 -0.240 1.292", "O 1.844 -1.015 2.509", "O 0.890 -2.638 -2.222", "O -0.223 1.169 1.564", "O -0.030 2.095 -1.496", "H -3.833 0.294 1.184", "H -3.726 0.356 -1.392", "H -1.725 3.767 1.125", "H 4.193 -1.329 -0.948", "H 0.238 -3.356 0.963", "H 0.920 0.402 1.452", "H -0.116 1.932 2.148", "H 1.510 -1.895 2.171", "H -0.023 -2.803 -2.496", "H -2.703 0.312 2.250", "H 2.768 0.822 -1.483", "H 1.187 1.155 -1.573", "H 0.190 3.037 -1.533", "H -1.156 -1.173 -1.027"], "saddle 2": ["O 1.670 -0.492 -1.275", "Zr 0.030 0.309 -2.396", "O 0.117 2.062 -3.355", "O 0.480 -0.898 -3.875", "O -0.179 1.427 -0.531", "Hf -0.465 0.916 1.568", "O -0.857 -0.055 3.286", "O -1.851 -0.366 -2.016", "O -1.741 -0.672 0.610", "O 2.423 -0.406 1.795", "O 1.187 -0.628 1.079", "O -0.319 -2.912 1.164", "O 1.237 1.922 2.122", "O -1.821 2.368 1.850", "H 2.114 -1.285 -1.609", "H 0.428 2.151 -4.268", "H 0.881 -1.583 -4.421", "H -0.930 -1.001 3.469", "H -2.224 -1.098 -2.529", "H -1.403 -1.585 0.802", "H 2.290 0.543 2.070", "H 1.484 -0.584 -0.116", "H -0.458 -3.281 2.050", "H 0.393 -2.238 1.272", "H -1.874 -0.617 -0.383", "H 1.259 2.452 2.931", "H -1.914 3.185 1.342", "H 0.044 2.366 -0.638"], "intermediate 2": ["O 1.311 -1.468 -1.133", "Zr -0.206 -0.249 -1.989", "O 1.759 0.824 -2.732", "O -0.270 -1.449 -3.608", "O 0.097 0.817 -0.081", "Hf 0.282 0.311 2.018", "O -0.121 -0.437 3.859", "O -1.879 -1.043 -1.092", "O -1.400 1.900 2.236", "O 2.173 -0.519 1.771", "O 1.227 -1.563 1.330", "O -0.995 1.408 -2.822", "O 1.260 2.006 2.603", "O -1.672 -0.770 1.466", "H 1.606 -2.269 -1.588", "H 1.730 1.349 -3.549", "H 0.044 -2.353 -3.743", "H -0.841 -1.036 4.098", "H -2.297 1.570 2.410", "H 2.566 0.287 -2.781", "H -2.333 -1.824 -1.439", "H 1.307 -1.574 0.261", "H -1.809 -0.940 0.474", "H -0.632 2.240 -3.153", "H -1.244 2.622 2.865", "H 2.227 2.003 2.602", "H -1.833 -1.608 1.925", "H -0.055 1.766 -0.211"], "saddle 3": ["O 1.441 -1.126 -1.372", "Zr -0.375 -0.140 -2.026", "O 1.303 1.351 -2.741", "O -0.254 -1.222 -3.716", "O -0.109 0.807 -0.065", "Hf 0.419 0.181 1.948", "O 0.369 -0.735 3.761", "O -1.767 -1.316 -1.083", "O -1.309 -1.268 1.470", "O 2.404 -0.180 1.466", "O 1.631 -1.360 1.018", "O -1.536 1.350 -2.705", "O 1.055 2.023 2.583", "O -1.549 1.332 2.468", "H 1.760 -1.896 -1.863", "H 2.165 1.273 -2.301", "H 0.255 -2.009 -3.950", "H -0.190 -1.479 4.016", "H -1.530 -1.361 0.486", "H 1.100 2.299 -2.773", "H -2.102 -2.135 -1.473", "H 1.582 -1.280 -0.150", "H -2.317 0.800 2.734", "H -1.377 2.229 -3.071", "H -1.205 -2.164 1.822", "H 1.991 2.246 2.484", "H -1.471 2.047 3.120", "H -0.386 1.735 -0.090"], "intermediate 3": ["O 1.209 -1.529 -1.231", "Zr -0.348 -0.114 -2.029", "O 1.656 0.905 -2.713", "O -0.293 -1.312 -3.635", "O 0.118 0.788 -0.113", "Hf 0.384 0.182 1.976", "O 0.020 -0.466 3.877", "O -1.970 -0.952 -1.112", "O -1.393 1.720 2.244", "O 2.283 -0.579 1.698", "O 1.279 -1.597 1.280", "O -1.155 1.518 -2.832", "O 1.312 1.948 2.487", "O -1.567 -0.952 1.462", "H 1.262 -2.419 -1.608", "H 2.466 0.598 -2.274", "H 0.139 -2.155 -3.826", "H -0.667 -1.100 4.119", "H -2.254 1.339 2.479", "H 1.691 1.875 -2.687", "H -2.449 -1.707 -1.482", "H 1.277 -1.606 -0.193", "H -1.776 -1.011 0.475", "H -0.839 2.306 -3.294", "H -1.232 2.433 2.883", "H 2.277 1.989 2.438", "H -1.609 -1.857 1.807", "H 0.177 1.752 -0.195"], "saddle 4": ["O 1.729 -0.133 -1.139", "Zr -0.344 -0.943 -1.593", "O -2.116 -1.276 -2.430", "O 0.544 -2.672 -1.979", "O -0.769 -1.132 0.372", "Hf 0.145 0.815 2.347", "O 0.651 -1.162 2.710", "O 1.820 1.037 1.108", "O -2.003 -0.080 2.497", "O -0.300 1.620 4.177", "O 1.077 2.005 3.710", "O 0.312 -0.089 -3.671", "O -0.884 2.073 1.011", "O -0.750 1.244 -1.361", "H 2.452 -0.777 -1.177", "H -2.808 -0.728 -2.823", "H 1.444 -3.023 -1.986", "H -0.806 1.628 -0.393", "H 2.351 1.845 1.127", "H -1.976 -0.639 1.683", "H -0.169 -1.571 1.012", "H -0.022 -0.550 -4.457", "H 1.262 0.047 -3.820", "H -2.152 -0.689 3.238", "H 1.811 0.364 -0.233", "H -1.811 2.271 1.210", "H 1.592 -1.374 2.774", "H -0.280 1.888 -1.911"], "the products' complex": ["O -1.564 -3.656 -0.758", "Zr -1.917 -2.008 0.328", "O -2.389 -2.886 2.067", "O -0.792 -0.979 -1.335", "O -1.944 0.140 1.068", "Hf 1.929 1.550 -0.228", "O 3.101 2.459 1.157", "O 2.978 1.255 -1.926", "O 1.730 3.800 -0.936", "O 0.014 1.446 -1.142", "O -0.078 1.723 0.327", "O 2.082 -0.356 0.520", "O 0.131 -1.844 1.273", "O -3.779 -1.615 -0.300", "H -1.248 -3.725 -1.669", "H -1.808 -3.198 2.774", "H -0.123 -1.486 -1.819", "H 3.217 3.399 1.343", "H 2.637 1.072 -2.812", "H 1.676 4.468 -0.232", "H -2.770 0.629 0.934", "H 0.896 -1.242 0.964", "H -1.183 0.775 0.816", "H 2.832 -0.921 0.284", "H 0.197 -1.918 2.237", "H 0.982 3.983 -1.529", "H -0.457 -0.009 -1.278", "H -4.350 -0.855 -0.127"], "saddle 5": ["O 1.236 -1.632 -0.629", "Zr 1.221 0.091 -2.187", "O 1.156 -1.401 -3.547", "O 1.096 1.617 -3.499", "O 0.612 1.194 -0.474", "Hf -1.119 0.278 1.811", "O -2.577 -0.167 3.108", "O 0.360 -1.139 1.787", "O 0.032 0.797 3.769", "O -0.884 2.341 1.767", "O -1.514 2.038 0.473", "O -1.055 -0.219 -2.100", "O -2.037 -0.697 0.235", "O 3.205 0.242 -1.840", "H 0.899 -1.469 0.309", "H 0.551 -2.139 -3.696", "H 0.996 2.553 -3.279", "H 1.104 -1.104 2.404", "H 0.911 -2.502 -0.901", "H -0.286 1.564 4.275", "H 1.335 1.661 -0.028", "H -1.426 -0.858 -2.727", "H -1.472 -0.419 -1.192", "H 0.147 0.081 4.417", "H -2.141 -1.656 0.328", "H -0.674 1.858 -0.117", "H -3.389 -0.583 2.784", "H 3.713 -0.330 -1.248"]}, "run_times": ["search by a learned potential (OrbMol-v2) plus a model of solvation (28 atoms): 1,108 s on 32 vCPUs (AMD EPYC).", "convergence of saddles, with the descents to their ends, by B3LYP-D4 in C-PCM water, in PySCF, 18 runs (28 atoms): 618 to 3,127 s each on 16 vCPUs (AMD EPYC, Intel Xeon).", "relaxation of the lowest candidates by B3LYP-D4 in C-PCM water, in PySCF, 12 runs (28 atoms): 162 to 1,115 s each on 16 vCPUs (AMD EPYC, Intel Xeon).", "search by a learned potential (OrbMol-v2) plus a model of solvation, 5 runs (13 to 28 atoms): 121 to 4,318 s each on 16 vCPUs (AMD EPYC, Intel Xeon).", "vibrations by B3LYP-D4 in C-PCM water, in PySCF, 11 runs (28 atoms): 788 to 1,381 s each on 32 vCPUs (AMD EPYC, Intel Xeon).", "def2-TZVPD single points in PySCF, in four functionals in SMD water, and in ωB97M-V also in C-PCM and a vacuum, 23 runs (28 atoms): 871 to 1,293 s each on 8 vCPUs (AMD EPYC, Intel Xeon).", "relaxation of the lowest candidates by B3LYP-D4 in C-PCM water, in PySCF (15 atoms): 397 s on 8 vCPUs (AMD EPYC).", "vibrations by B3LYP-D4 in C-PCM water, in PySCF (15 atoms): 376 s on 16 vCPUs (Intel Xeon).", "relaxation of the lowest candidates by B3LYP-D4 in C-PCM water, in PySCF, 4 runs (4 to 13 atoms): 19 to 188 s each on 4 vCPUs (AMD EPYC).", "vibrations by B3LYP-D4 in C-PCM water, in PySCF, 4 runs (4 to 13 atoms): 13 to 196 s each on 4 vCPUs (AMD EPYC, Intel Xeon).", "search by a learned potential (OrbMol-v2) plus a model of solvation, 3 runs (4 to 10 atoms): 60 to 349 s each on 4 vCPUs (AMD EPYC).", "def2-TZVPD single points in PySCF, in four functionals in SMD water, and in ωB97M-V also in C-PCM and a vacuum, 5 runs (4 to 15 atoms): 22 to 640 s each on 4 vCPUs (AMD EPYC, Intel Xeon)."]}